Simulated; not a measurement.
{"material": "amorphous Si₈₁H₁₉ at 2.066 g/cm³", "family": "covalent amorphous films", "design": {"base": "Si", "second": "H", "second_percent": 19, "third": null, "third_percent": 0, "fourth": null, "fourth_percent": 0, "packing": 92}, "nominal_atomic_percent": {"H": 19.0, "Si": 81.0}, "method": "Learned potentials (NEPs) cooled 6 melts of about 116 atoms (starting temperature 2000 to 2300 K) at 4.4 to 300 K/ps, at the design's density. Of several coolings of each, the amorphous one of lowest energy was annealed by the learned potential PET-MAD. The amorphous ones were 6 from NEP89. r²SCAN+rVV10 then relaxed each glass's atoms at 0 K. Springs hindered gas molecules from forming while it was hot, and where there is Si they also hinder any O from bonding to C or H. The density is an input. So fast a quench leaves far more dangling bonds than a real film has, and the composition may really crystallise or unmix. VASP then calculated the cells in r²SCAN+rVV10 at one k-point, without spin. A cell counts as relaxed if no force is over 0.15 eV/Å. A learned potential proposes how the ions follow a strain or a field, and directions in which it slides are pinned. That can leave one cell's modulus a fifth too high. The moduli are Voigt's averages, an upper bound. Neighbours are counted within 0.4 Å of the sum of their covalent radii but not across four-membered rings, and their means are over the atoms other than hydrogen. The mean bond length averages each kind of bond's median, and leaves out bonds to hydrogen. The formation energy is from the elements' crystals and molecules, whose runs had their own cutoff and k-meshes, with no correction. The electrons' responses are plain r²SCAN's. The spectrum is of independent electrons on a finer mesh, with the empty bands raised by HSE06's shift. The index is at 633 nm, from ε∞ in a finite field, with that spectrum's dispersion. A defect's absorption can pull a cell's index below √ε∞.", "check_against_measurements": {"summary": "Against measurements on deposited films, at their measured densities, this method's mean error, and its root-mean-square error in a change, were: Young's modulus 15% high and 31% (9 cases, and 4 with no value); index 31% high and 76% (10 cases, and 7 with no value); dielectric constant κ 4% low and 23% (13 cases, and 1 with no value). Over amorphous materials of all sorts, they were 1% high and 2% for 50 bond lengths, and 1% high and 13% for 53 coordination numbers. The index did no better than predicting no change. No formation energy or thermal conductivity was compared.", "properties": {"Young's modulus": {"bar": "missed, with an error in a change of 31%, against a bar of 22% and 143% for predicting no change", "least_change_taken_as_resolved": "37%"}, "dielectric constant κ": {"bar": "missed, with an error in a change of 23%, against a bar of 15% and 40% for predicting no change", "least_change_taken_as_resolved": "27%"}, "mean bond length": {"bar": "missed, with an error in a change of 2.7% among films, against a bar of 2% and 22% for predicting no change", "least_change_taken_as_resolved": "4%"}, "mean coordination number": {"bar": "missed, with an error in a change of 13% (15% among films), against a bar of 10% and 69% for predicting no change", "least_change_taken_as_resolved": "17%"}}, "failed": {"refractive index": "an error in a change of 76%, against a bar of 3.5% and 18% for predicting no change"}}, "caution": "Some of these results are doubtful; see the notes after them.", "density_g_per_cm3": {"mean": 2.066, "standard_error": 0.0, "cells": 6}, "youngs_modulus_gpa": {"mean": 84.796, "standard_error": 2.135, "cells": 6}, "refractive_index": {"mean": 3.811, "standard_error": 0.051, "cells": 3}, "static_dielectric_constant": {"mean": 12.504, "standard_error": 0.422, "cells": 3}, "mean_coordination": {"mean": 3.986, "standard_error": 0.009, "cells": 6}, "mean_bond_length_angstrom": {"mean": 2.357, "standard_error": 0.004, "cells": 6}, "formation_energy_ev_per_atom": {"mean": 0.231, "standard_error": 0.005, "cells": 6}, "pressure_gpa": {"mean": -0.075, "standard_error": 0.303, "cells": 6}, "reuss_lower_bound_on_youngs_modulus_gpa": 82.941, "neighbours": {"H": {"Si": {"number": 1.0, "median_distance_angstrom": 1.495}}, "Si": {"H": {"number": 0.234, "median_distance_angstrom": 1.495}, "Si": {"number": 3.751, "median_distance_angstrom": 2.357}}}, "notes_on_the_results": {"remarks": ["Cell 1 gave no response to a field. The electrons didn't reach self-consistency.", "Cell 3's response to a field is kept, but is doubtful. Its gap in r²SCAN is under 0.25 eV on the spectrum's finer mesh, and defect levels often inflate such a cell's ε∞, which here is 11.9.", "Where a cell's gap on that mesh is over 0.25 eV, ε∞ is 11.0, 11.4.", "HSE06's highest filled and lowest empty levels at Γ, which may be a defect's, lie 0.37, 1.47, 0.65, 0.85 eV apart in the cells. It puts the six levels on each side of the gap 0.38 eV further apart, on average, than r²SCAN does.", "The cells' own indices are 3.901, 3.725, 3.807.", "These cells' mean spectrum absorbs at the index's wavelength (α is about 100,000 cm⁻¹), so that figure is the real part."]}, "run_times": ["melt and quenches on learned NEPs in LAMMPS, and an anneal on PET-MAD-S 1.6, 6 runs (115 to 116 atoms): 2,136 to 4,852 s each on 4 vCPUs (AMD EPYC, Intel Xeon).", "r²SCAN+rVV10 relaxation in VASP, 6 runs (115 to 116 atoms): 225 to 1,155 s each on 16 vCPUs (AMD EPYC, Intel Xeon).", "r²SCAN response to a field in VASP, with no result: 8,788 s on 16 vCPUs (AMD EPYC).", "r²SCAN+rVV10 elastic constants in VASP, 6 runs (115 to 116 atoms): 396 to 1,229 s each on 16 vCPUs (AMD EPYC, Intel Xeon).", "HSE06 levels in VASP, 4 runs (115 to 116 atoms): 62 to 113 s each on 16 vCPUs (AMD EPYC, Intel Xeon).", "r²SCAN optical spectrum in VASP, 4 runs (115 to 116 atoms): 202 to 473 s each on 16 vCPUs (AMD EPYC, Intel Xeon).", "r²SCAN response to a field in VASP, 3 runs (115 to 116 atoms): 523 to 1,425 s each on 16 vCPUs (AMD EPYC, Intel Xeon).", "r²SCAN+rVV10 force constants in VASP, 3 runs (115 to 116 atoms): 369 to 799 s each on 16 vCPUs (AMD EPYC, Intel Xeon)."]}